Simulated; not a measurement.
{"series": "added Cl, on bare Cu(111)", "what_changes": "the coverage", "about": "These values are gathered from the members' own records, and the series may have further members that aren't given here. A pair of members is compared in the methods that have both. The methods disagree on it if two put it in opposite orders, each by more than any stated margin, and it's otherwise too close to tell if one is within that margin. Signs are counted likewise. A percentage is null where the mean size is within the margin. Agreement between methods doesn't show that they're right.", "quantities": [{"quantity": "the mean energy of 1/2 Cl₂(g) → Cl(surface), in eV", "methods_and_checks": ["r²SCAN+rVV10, on the lowest structures that a search on learned potentials and DFT's relaxations found. A mean or a change counts from the starting surface. RPBE and rev-vdW-DF2 are single points on the r²SCAN+rVV10 structures and lattice, and of those only rev-vdW-DF2 has dispersion. The cell keeps the untreated lattice, so a modified layer can be strained. Energies have no zero-point, thermal or spin–orbit terms, and none is a barrier. Against measurements, r²SCAN+rVV10 overbound atoms on metals by a mean 12% of their bonds (28% for halogens), where RPBE erred by 5%, and its shifts of levels were off by 38%. Both missed our marks."], "members": [{"member": "1.5 per nm², or 1/12 for each (1×1) cell of the unreconstructed face", "note": "The added atoms lie on the surface, and break none of its back bonds.", "r²SCAN+rVV10": -2.3, "RPBE": -1.46, "rev-vdW-DF2": -1.91}, {"member": "4.6 per nm², or 1/4 for each (1×1) cell of the unreconstructed face", "note": "The added atoms lie on the surface, and break none of its back bonds.", "r²SCAN+rVV10": -2.33, "RPBE": -1.49, "rev-vdW-DF2": -1.95}, {"member": "6.1 per nm², or 1/3 for each (1×1) cell of the unreconstructed face", "note": "The added atoms lie on the surface, and break none of its back bonds.", "r²SCAN+rVV10": -2.34, "RPBE": -1.49, "rev-vdW-DF2": -1.96}, {"member": "9.1 per nm², or 1/2 for each (1×1) cell of the unreconstructed face", "note": "The added atoms lie on the surface, and break none of its back bonds.", "r²SCAN+rVV10": -1.93, "RPBE": -1.05, "rev-vdW-DF2": -1.59}, {"member": "13.7 per nm², or 3/4 for each (1×1) cell of the unreconstructed face", "note": "Back bonds broken in the cell: 23. Added atoms that lie beneath a neighbour: 4. Atoms other than H, N, O, S and halogens that lie over 1.2 Å from the starting places that they best match: 3 Cu (up to 6.0 Å; 3 lifted by over 1.5 Å, and at most 4.5).", "r²SCAN+rVV10": -1.63, "RPBE": -1.03, "rev-vdW-DF2": -1.4}, {"member": "18.2 per nm², or 1 for each (1×1) cell of the unreconstructed face", "note": "Back bonds broken in the cell: 38. Added atoms that lie beneath a neighbour: 4. Atoms other than H, N, O, S and halogens that lie over 1.2 Å from the starting places that they best match: 6 Cu (up to 4.8 Å; 5 lifted by over 1.5 Å, and at most 4.6). New bonds among the surface's own atoms: 3 Cu–Cu. Its own record lists a doubt.", "r²SCAN+rVV10": -1.53, "RPBE": -0.92, "rev-vdW-DF2": -1.3}], "agreement": {"margin": 0.03, "all methods": {"on_each_member's_sign": {"agree": 6, "disagree": 0}, "on_each_pair's_order": {"agree": 11, "disagree": 0, "too_close_to_tell": 4}}, "RPBE against r²SCAN+rVV10": {"on_each_member's_sign": {"agree": 6, "disagree": 0}, "on_each_pair's_order": {"agree": 11, "disagree": 0, "too_close_to_tell": 4}, "mean_difference": 0.77, "mean_absolute_difference_as_percent_of_the_mean_size": 38.3, "mean_absolute_difference_in_changes_between_members_as_percent_of_their_mean_size": 32.5}, "rev-vdW-DF2 against r²SCAN+rVV10": {"on_each_member's_sign": {"agree": 6, "disagree": 0}, "on_each_pair's_order": {"agree": 13, "disagree": 0, "too_close_to_tell": 2}, "mean_difference": 0.325, "mean_absolute_difference_as_percent_of_the_mean_size": 16.2, "mean_absolute_difference_in_changes_between_members_as_percent_of_their_mean_size": 19.8}}}, {"quantity": "the change of the work function, in eV", "methods_and_checks": [{"for": ["1.5 per nm², or 1/12 for each (1×1) cell of the unreconstructed face", "4.6 per nm², or 1/4 for each (1×1) cell of the unreconstructed face", "6.1 per nm², or 1/3 for each (1×1) cell of the unreconstructed face", "9.1 per nm², or 1/2 for each (1×1) cell of the unreconstructed face"], "about": "r²SCAN+rVV10, on the lowest structures that a search on learned potentials and DFT's relaxations found. A mean or a change counts from the starting surface. RPBE and rev-vdW-DF2 are single points on the r²SCAN+rVV10 structures and lattice, and of those only rev-vdW-DF2 has dispersion. The cell keeps the untreated lattice, so a modified layer can be strained. Energies have no zero-point, thermal or spin–orbit terms, and none is a barrier. Against measurements, r²SCAN+rVV10 overbound atoms on metals by a mean 12% of their bonds (28% for halogens), where RPBE erred by 5%, and its shifts of levels were off by 38%. Both missed our marks."}, {"for": ["13.7 per nm², or 3/4 for each (1×1) cell of the unreconstructed face", "18.2 per nm², or 1 for each (1×1) cell of the unreconstructed face"], "about": "r²SCAN+rVV10, on the lowest structures that a search on learned potentials and DFT's relaxations found. A mean or a change counts from the starting surface. RPBE and rev-vdW-DF2 are single points on the r²SCAN+rVV10 structures and lattice, and of those only rev-vdW-DF2 has dispersion. The cell keeps the untreated lattice, so a modified layer can be strained. Energies have no zero-point, thermal or spin–orbit terms, and none is a barrier. Against measurements, r²SCAN+rVV10 overbound atoms on metals by a mean 12% of their bonds (28% for halogens), where RPBE erred by 5%, and its shifts of levels were off by 38%. Both missed our marks. A rebuilt layer's shift of levels depends on the structure that its search ended in, which all the methods share. In 76 such layers a second search moved it by a mean 22% (0.24 eV) in r²SCAN+rVV10, and by up to 2 eV, with a change of sign. It moved 78 plain overlayers' shifts by a mean 4%, and seven of those by 0.05 to 0.5 eV."}], "members": [{"member": "1.5 per nm², or 1/12 for each (1×1) cell of the unreconstructed face", "r²SCAN+rVV10": 0.07, "RPBE": 0.09, "rev-vdW-DF2": 0.08}, {"member": "4.6 per nm², or 1/4 for each (1×1) cell of the unreconstructed face", "r²SCAN+rVV10": 0.29, "RPBE": 0.33, "rev-vdW-DF2": 0.27}, {"member": "6.1 per nm², or 1/3 for each (1×1) cell of the unreconstructed face", "r²SCAN+rVV10": 0.41, "RPBE": 0.46, "rev-vdW-DF2": 0.38}, {"member": "9.1 per nm², or 1/2 for each (1×1) cell of the unreconstructed face", "r²SCAN+rVV10": 1.04, "RPBE": 1.0, "rev-vdW-DF2": 0.94}, {"member": "13.7 per nm², or 3/4 for each (1×1) cell of the unreconstructed face", "r²SCAN+rVV10": 1.14, "RPBE": 1.18, "rev-vdW-DF2": 1.12}, {"member": "18.2 per nm², or 1 for each (1×1) cell of the unreconstructed face", "note": "Its own record lists a doubt.", "r²SCAN+rVV10": 1.0, "RPBE": 1.02, "rev-vdW-DF2": 0.96}], "agreement": {"margin": 0.03, "all methods": {"on_each_member's_sign": {"agree": 6, "disagree": 0}, "on_each_pair's_order": {"agree": 14, "disagree": 0, "too_close_to_tell": 1}}, "RPBE against r²SCAN+rVV10": {"on_each_member's_sign": {"agree": 6, "disagree": 0}, "on_each_pair's_order": {"agree": 14, "disagree": 0, "too_close_to_tell": 1}, "mean_difference": 0.0217, "mean_absolute_difference_as_percent_of_the_mean_size": 5.3, "mean_absolute_difference_in_changes_between_members_as_percent_of_their_mean_size": 6.5}, "rev-vdW-DF2 against r²SCAN+rVV10": {"on_each_member's_sign": {"agree": 6, "disagree": 0}, "on_each_pair's_order": {"agree": 14, "disagree": 0, "too_close_to_tell": 1}, "mean_difference": -0.0333, "mean_absolute_difference_as_percent_of_the_mean_size": 5.6, "mean_absolute_difference_in_changes_between_members_as_percent_of_their_mean_size": 7.6}}}, {"quantity": "the energy to take off Cu(g), in eV", "methods_and_checks": ["r²SCAN+rVV10. Each value is one local removal from the lowest structure that a search found, with ligands from within 5 Å. What stays behind was only relaxed, so a value is an upper bound, and can jump by several eV between members with the atom that was within reach and how well its hole heals. All the methods share those structures, so their agreement doesn't make such a jump a trend in etching. None has been checked against a measurement. RPBE and rev-vdW-DF2 are single points on the r²SCAN+rVV10 structures and lattice, and of those only rev-vdW-DF2 has dispersion. The cell keeps the untreated lattice, so a modified layer can be strained. Energies have no zero-point, thermal or spin–orbit terms, and none is a barrier."], "members": [{"member": "1.5 per nm², or 1/12 for each (1×1) cell of the unreconstructed face", "note": "Bonds cut: 9 Cu–Cu and 1 Cu–Cl.", "r²SCAN+rVV10": 4.85, "RPBE": 3.49, "rev-vdW-DF2": 4.17}, {"member": "4.6 per nm², or 1/4 for each (1×1) cell of the unreconstructed face", "note": "Bonds cut: 9 Cu–Cu and 1 Cu–Cl.", "r²SCAN+rVV10": 4.63, "RPBE": 3.25, "rev-vdW-DF2": 3.97}, {"member": "6.1 per nm², or 1/3 for each (1×1) cell of the unreconstructed face", "note": "Bonds cut: 9 Cu–Cu and 1 Cu–Cl.", "r²SCAN+rVV10": 4.63, "RPBE": 3.23, "rev-vdW-DF2": 3.96}, {"member": "9.1 per nm², or 1/2 for each (1×1) cell of the unreconstructed face", "note": "Bonds cut: 9 Cu–Cu and 1 Cu–Cl.", "r²SCAN+rVV10": 4.4, "RPBE": 3.03, "rev-vdW-DF2": 3.75}, {"member": "13.7 per nm², or 3/4 for each (1×1) cell of the unreconstructed face", "note": "Bonds cut: 1 Cu–Cu and 4 Cu–Cl.", "r²SCAN+rVV10": 4.97, "RPBE": 4.11, "rev-vdW-DF2": 4.54}, {"member": "18.2 per nm², or 1 for each (1×1) cell of the unreconstructed face", "note": "Bonds cut: 2 Cu–Cu and 2 Cu–Cl. Its own record lists a doubt.", "r²SCAN+rVV10": 3.98, "RPBE": 2.9, "rev-vdW-DF2": 3.57}], "agreement": {"margin": 0.03, "all methods": {"on_each_member's_sign": {"agree": 6, "disagree": 0}, "on_each_pair's_order": {"agree": 14, "disagree": 0, "too_close_to_tell": 1}}, "RPBE against r²SCAN+rVV10": {"on_each_member's_sign": {"agree": 6, "disagree": 0}, "on_each_pair's_order": {"agree": 14, "disagree": 0, "too_close_to_tell": 1}, "mean_difference": -1.24, "mean_absolute_difference_as_percent_of_the_mean_size": 27.1, "mean_absolute_difference_in_changes_between_members_as_percent_of_their_mean_size": 57.3}, "rev-vdW-DF2 against r²SCAN+rVV10": {"on_each_member's_sign": {"agree": 6, "disagree": 0}, "on_each_pair's_order": {"agree": 14, "disagree": 0, "too_close_to_tell": 1}, "mean_difference": -0.583, "mean_absolute_difference_as_percent_of_the_mean_size": 12.7, "mean_absolute_difference_in_changes_between_members_as_percent_of_their_mean_size": 33.0}}}, {"quantity": "the energy to take off CuCl(g), in eV", "methods_and_checks": ["r²SCAN+rVV10. Each value is one local removal from the lowest structure that a search found, with ligands from within 5 Å. What stays behind was only relaxed, so a value is an upper bound, and can jump by several eV between members with the atom that was within reach and how well its hole heals. All the methods share those structures, so their agreement doesn't make such a jump a trend in etching. None has been checked against a measurement. RPBE and rev-vdW-DF2 are single points on the r²SCAN+rVV10 structures and lattice, and of those only rev-vdW-DF2 has dispersion. The cell keeps the untreated lattice, so a modified layer can be strained. Energies have no zero-point, thermal or spin–orbit terms, and none is a barrier."], "members": [{"member": "1.5 per nm², or 1/12 for each (1×1) cell of the unreconstructed face", "note": "Bonds cut: 9 Cu–Cu and 2 Cu–Cl. It had 1 of its 1 ligand already.", "r²SCAN+rVV10": 4.76, "RPBE": 2.93, "rev-vdW-DF2": 3.95}, {"member": "4.6 per nm², or 1/4 for each (1×1) cell of the unreconstructed face", "note": "Bonds cut: 9 Cu–Cu and 2 Cu–Cl. It had 1 of its 1 ligand already.", "r²SCAN+rVV10": 4.59, "RPBE": 2.69, "rev-vdW-DF2": 3.8}, {"member": "6.1 per nm², or 1/3 for each (1×1) cell of the unreconstructed face", "note": "Bonds cut: 9 Cu–Cu and 2 Cu–Cl. It had 1 of its 1 ligand already. With the rest in its lowest known form it would be 4.37 eV in r²SCAN+rVV10.", "r²SCAN+rVV10": 4.58, "RPBE": 2.65, "rev-vdW-DF2": 3.8}, {"member": "9.1 per nm², or 1/2 for each (1×1) cell of the unreconstructed face", "note": "Bonds cut: 9 Cu–Cu and 5 Cu–Cl. It had 1 of its 1 ligand, but by the net change it left 1 of those behind, and took 1 from other atoms.", "r²SCAN+rVV10": 2.58, "RPBE": 0.59, "rev-vdW-DF2": 1.94}, {"member": "13.7 per nm², or 3/4 for each (1×1) cell of the unreconstructed face", "note": "Bonds cut: 1 Cu–Cu and 2 Cu–Cl. It had 1 of its 1 ligand already.", "r²SCAN+rVV10": 3.09, "RPBE": 2.12, "rev-vdW-DF2": 2.74}, {"member": "18.2 per nm², or 1 for each (1×1) cell of the unreconstructed face", "note": "Bonds cut: 1 Cu–Cu and 3 Cu–Cl. It had 1 of its 1 ligand already. Its own record lists a doubt.", "r²SCAN+rVV10": 2.69, "RPBE": 1.32, "rev-vdW-DF2": 2.26}], "agreement": {"margin": 0.03, "all methods": {"on_each_member's_sign": {"agree": 6, "disagree": 0}, "on_each_pair's_order": {"agree": 14, "disagree": 0, "too_close_to_tell": 1}}, "RPBE against r²SCAN+rVV10": {"on_each_member's_sign": {"agree": 6, "disagree": 0}, "on_each_pair's_order": {"agree": 14, "disagree": 0, "too_close_to_tell": 1}, "mean_difference": -1.67, "mean_absolute_difference_as_percent_of_the_mean_size": 44.8, "mean_absolute_difference_in_changes_between_members_as_percent_of_their_mean_size": 37.9}, "rev-vdW-DF2 against r²SCAN+rVV10": {"on_each_member's_sign": {"agree": 6, "disagree": 0}, "on_each_pair's_order": {"agree": 14, "disagree": 0, "too_close_to_tell": 1}, "mean_difference": -0.633, "mean_absolute_difference_as_percent_of_the_mean_size": 17.0, "mean_absolute_difference_in_changes_between_members_as_percent_of_their_mean_size": 19.5}}}, {"quantity": "the energy to take off CuCl₂(g), in eV", "methods_and_checks": ["r²SCAN+rVV10. Each value is one local removal from the lowest structure that a search found, with ligands from within 5 Å. What stays behind was only relaxed, so a value is an upper bound, and can jump by several eV between members with the atom that was within reach and how well its hole heals. All the methods share those structures, so their agreement doesn't make such a jump a trend in etching. None has been checked against a measurement. RPBE and rev-vdW-DF2 are single points on the r²SCAN+rVV10 structures and lattice, and of those only rev-vdW-DF2 has dispersion. The cell keeps the untreated lattice, so a modified layer can be strained. Energies have no zero-point, thermal or spin–orbit terms, and none is a barrier."], "members": [{"member": "4.6 per nm², or 1/4 for each (1×1) cell of the unreconstructed face", "note": "Bonds cut: 9 Cu–Cu and 5 Cu–Cl. It had 1 of its 2 ligands, and took 1 from other atoms. With the rest in its lowest known form it would be 5.00 eV in r²SCAN+rVV10.", "r²SCAN+rVV10": 5.19, "RPBE": 2.88, "rev-vdW-DF2": 4.35}, {"member": "6.1 per nm², or 1/3 for each (1×1) cell of the unreconstructed face", "note": "Bonds cut: 9 Cu–Cu and 5 Cu–Cl. It had 1 of its 2 ligands, and took 1 from other atoms. With the rest in its lowest known form it would be 5.01 eV in r²SCAN+rVV10.", "r²SCAN+rVV10": 5.18, "RPBE": 2.81, "rev-vdW-DF2": 4.35}, {"member": "9.1 per nm², or 1/2 for each (1×1) cell of the unreconstructed face", "note": "Bonds cut: 9 Cu–Cu and 4 Cu–Cl. It had 2 of its 2 ligands already.", "r²SCAN+rVV10": 2.3, "RPBE": -0.26, "rev-vdW-DF2": 1.7}, {"member": "13.7 per nm², or 3/4 for each (1×1) cell of the unreconstructed face", "note": "Bonds cut: 4 Cu–Cl. It had 2 of its 2 ligands already.", "r²SCAN+rVV10": 1.63, "RPBE": 0.99, "rev-vdW-DF2": 1.59}, {"member": "18.2 per nm², or 1 for each (1×1) cell of the unreconstructed face", "note": "Bonds cut: 2 Cu–Cu and 2 Cu–Cl. It had 2 of its 2 ligands already. Its own record lists a doubt.", "r²SCAN+rVV10": 2.35, "RPBE": 0.17, "rev-vdW-DF2": 1.87}], "agreement": {"margin": 0.03, "all methods": {"on_each_member's_sign": {"agree": 4, "disagree": 1}, "on_each_pair's_order": {"agree": 7, "disagree": 2, "too_close_to_tell": 1}}, "RPBE against r²SCAN+rVV10": {"on_each_member's_sign": {"agree": 4, "disagree": 1}, "on_each_pair's_order": {"agree": 7, "disagree": 2, "too_close_to_tell": 1}, "mean_difference": -2.01, "mean_absolute_difference_as_percent_of_the_mean_size": 60.4, "mean_absolute_difference_in_changes_between_members_as_percent_of_their_mean_size": 40.3}, "rev-vdW-DF2 against r²SCAN+rVV10": {"on_each_member's_sign": {"agree": 5, "disagree": 0}, "on_each_pair's_order": {"agree": 9, "disagree": 0, "too_close_to_tell": 1}, "mean_difference": -0.558, "mean_absolute_difference_as_percent_of_the_mean_size": 16.8, "mean_absolute_difference_in_changes_between_members_as_percent_of_their_mean_size": 19.5}}}]}